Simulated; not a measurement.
{"formula": "PtS", "space_group": "P4_2/mmc", "property": "the band gap in the modified Becke–Johnson potential, a semilocal stand-in for a hybrid", "method": {"name": "the mBJ potential, starting from the crystal as relaxed in r²SCAN", "program": "VASP 6.6.1", "run_in": "mBJ", "in_general": "Tran and Blaha's potential (2009) is made for gaps. It is self-consistent on the ground state's structure and magnetic order, without spin–orbit coupling. In our tests against measured gaps, it erred by 0.2 eV without bias for 29 common s–p semiconductors, where r²SCAN was 0.55 too low. mBJ averaged 0.7 too low for wide-gap insulators, 0.4 for empty d shells and 1.3 for copper(I). Open d shells can be far off. VASP gives the potential and its levels, and our own scripts find the band edges.", "caveats": ["The authors of mBJ fitted its two parameters to the measured band gaps of 23 solids, and this crystal may have been among them."]}, "structure": {"cell": {"a": 3.495, "c": 6.112}, "sites": [["Pt", "2c", 0, 0.5, 0], ["S", "2e", 0, 0, 0.25]], "relaxed_in": "r²SCAN", "starting_structure": "a measured one from the Crystallography Open Database"}, "values": {"band_gap_in_mBJ_in_eV": 0.95, "excess_of_the_least_direct_gap_over_the_band_gap_in_mBJ_in_eV": 0}, "notes_on_the_results": {"notes": ["Band gap in mBJ, by VASP, on the structure that r²SCAN gave: 0.95 eV, direct, at M.", "The potential's strength c, which follows from the cell's mean of |∇ρ|/ρ, is 1.29. Becke and Johnson's own potential has c = 1.", "Band gap in r²SCAN itself, by our DFT code in the ground state: 0.79 eV, direct, at M."]}, "run_times": {"this_calculation": ["VASP, mBJ ground state and band-edge search (4 atoms, 294 k-points): 43 s on 16 vCPUs (Intel Xeon)."]}}